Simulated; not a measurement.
{"formula": "RbNaTiF6", "space_group": "P312", "property": "effective masses", "method": {"name": "r²SCAN without spin–orbit coupling or phonons, as the bare bands' conductivity masses, averaged over each edge's carriers at 300 K", "program": "The DFT code and BoltzTraP2 26.3.1"}, "notes": ["A carrier's mass is the harmonic mean over directions.", "The distance to the next band is the least at one k-point, among the states within 0.1 eV of the edge.", "A density-of-states mass gives the effective density of states at 300 K, and can lie under the conductivity mass where a band isn't parabolic.", "Values are capped at 50 mₑ. A heavier mass is only rough, and the interpolation's noise can make it far too light.", "The remaining notes are on the crystal's structure and ground state.", "The gap of a halide in r²SCAN is typically 25 to 35% too narrow, by our tests."], "caution": "Some of these results are doubtful; see the notes after them.", "values": {"electron_mass_mₑ": "over 50", "electron_masses_by_direction_mₑ": {"in the ab plane": "over 50", "along c": "over 50"}, "electron_density_of_states_mass_mₑ": 39, "effective_density_of_conduction_states_at_300_K_per_cm3": 6e+21, "conduction_bottom_at": "Γ", "distance_to_the_next_conduction_band_eV": 0.0, "hole_mass_mₑ": "over 50", "hole_masses_by_direction_mₑ": {"in the ab plane": "over 50", "along c": 30}, "hole_density_of_states_mass_mₑ": 44, "effective_density_of_valence_states_at_300_K_per_cm3": 7.3e+21, "valence_top_at": "M", "distance_to_the_next_valence_band_eV": 0.0}, "structure": {"cell": {"a": 5.662, "c": 5.769}, "sites": [["Rb", "1a", 0, 0, 0], ["Na", "1d", "1/3", "2/3", 0.5], ["Ti", "1f", "2/3", "1/3", 0.5], ["F", "6l", 0.4051, 0.0521, 0.6858]], "relaxed_in": "r²SCAN", "starting_structure": "a calculated one from the Alexandria database"}, "ground_state": {"method": "r²SCAN", "program": "dft", "energy_above_hull_meV_per_atom": 21, "magnetic_order": "none"}, "notes_on_the_results": {"notes": ["Electrons, whose edge lies at Γ: 170 mₑ in the ab plane and 150 along c, with a harmonic mean of 160. Their density-of-states mass, with all bands and valleys, is 38.7 mₑ. At the edge's own wavevector, the next band lies 0.07 eV higher. Among the states within 0.1 eV of the edge, that vertical distance falls to zero.", "Holes, whose edge lies at M: 93 mₑ in the ab plane and 30.5 along c, with a harmonic mean of 55. Their density-of-states mass, with all bands and valleys, is 43.7 mₑ. At the edge's own wavevector, the next band lies 0.08 eV lower. Among the states within 0.1 eV of the edge, that vertical distance falls to zero."], "on_the_method": {"known_error": "We have no test on bands as narrow as its electrons' and holes', whose masses depend strongly on the functional, and whose real carriers often hop as small polarons."}}, "run_times": {"this_property": ["r²SCAN single point with band energies, 3 runs (9 atoms, 4×4×4 k-mesh): from 7 s (bands at 1 k-point) to 16 s (bands at 66 k-points) on 4 vCPUs (Intel Xeon), summing to 36 s.", "r²SCAN single point with band energies, 2 runs (9 atoms, 4×4×4 k-mesh, bands at 320 k-points): 22 to 27 s each on 16 vCPUs (Intel Xeon).", "BoltzTraP2, band interpolation and Boltzmann transport (9 atoms, 10 bands, 81 irreducible k-points): 6 s on 4 vCPUs (AMD EPYC).", "Together these used 16 vCPU-minutes."]}}